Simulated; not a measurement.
{"formula": "SrPtGa", "space_group": "Pnma", "property": "electric field gradients and quadrupole couplings", "method": {"name": "r²SCAN", "program": "dft", "known_error": "These runs use's own PAW data, which differ from the ground state's."}, "notes": ["The gradients are for atoms at rest. Vzz is the tensor's principal value of largest size. A coupling is the size of eQVzz/h, for the isotope's tabulated quadrupole moment Q (Stone, IAEA, INDC(NDS)-0833, 2021).", "Spin–orbit coupling is left out, which can move the gradients at and beside Pt. In our tests it moved some heavy elements' by next to nothing, and Bi's in Bi₂Se₃ by over half.", "We haven't compared a gradient at Pt with measurement, so the known error doesn't cover it."], "caution": "Some of these results are doubtful; see the notes after them.", "values": {"sites": {"Sr": {"Vzz_1e21_V_per_m2": 2.82, "asymmetry": 0.15, "isotope": "87Sr", "quadrupole_coupling_size_MHz": 20.8, "highest_NQR_line_MHz": 3.46}, "Pt": {"Vzz_1e21_V_per_m2": 16.5, "asymmetry": 0.06, "Vzz_axis": "at 35° to its shortest bond (to Ga)"}, "Ga": {"Vzz_1e21_V_per_m2": 2.16, "asymmetry": 0.56, "isotope": "69Ga", "quadrupole_coupling_size_MHz": 8.93, "highest_NQR_line_MHz": 4.69}}}, "structure": {"cell": {"a": 7.458, "b": 4.588, "c": 7.672}, "sites": [["Sr", "4c", 0.0112, 0.25, 0.1866], ["Pt", "4c", 0.3089, 0.25, 0.9], ["Ga", "4c", 0.1644, 0.25, 0.58]], "relaxed_in": "r²SCAN", "starting_structure": "a calculated one from the Alexandria database"}, "ground_state": {"method": "r²SCAN", "program": "dft", "energy_above_hull_meV_per_atom": 50, "magnetic_order": "none"}, "notes_on_the_results": {"notes": ["Among the atoms of Pt, Vzz lies along 2 different directions.", "By Löwdin's projections in the DFT code, Pt's d orbitals hold 9.07 electrons, and dxy + dx²−y² − (dxz + dyz)/2 − dz² is −0.02, with z along the axis of Vzz. These counts move charge from anions to cations, so they compare only between sites with like neighbours, and to about 0.03 electron. A positive imbalance makes Vzz more positive, but uneven p orbitals, which aren't counted, often outweigh it.", "The gradient at Pt is what is left of large parts that cancel.", "At Sr and Ga, a coarser mesh of k-points may change the gradient by up to a quarter, or by 0.04 × 10²¹ V/m² where it is small.", "The remaining notes are on the crystal's structure and ground state.", "The crystal lies 50 meV per atom above another structure of this formula, one from Alexandria in space group P2_13."]}, "run_times": {"this_property": ["r²SCAN single point with electric field gradients (12 atoms, 720 k-points): 68 s on 4 vCPUs (Intel Xeon).", "r²SCAN single point with electric field gradients on a coarser k-mesh as a check (12 atoms, 350 k-points): 41 s on 4 vCPUs (Intel Xeon).", "r²SCAN single point (12 atoms, 350 k-points): 22 s on 16 vCPUs (Intel Xeon).", "Together these used 13 vCPU-minutes."]}}